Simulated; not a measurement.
{"formula": "RuTe2", "space_group": "Pa-3", "property": "electric field gradients and quadrupole couplings", "method": {"name": "r²SCAN", "program": "dft", "known_error": "In our tests on 74 crystals, 83 quadrupole couplings of various elements lay typically 10% from the measured ones, and within 25% four times in five, though small ones can be far off."}, "notes": ["The gradients are for atoms at rest. Vzz is the tensor's principal value of largest size. A coupling is the size of eQVzz/h, for the isotope's tabulated quadrupole moment Q (Stone, IAEA, INDC(NDS)-0833, 2021).", "Spin–orbit coupling is left out, which can move the gradients at and beside Te. In our tests it moved some heavy elements' by next to nothing, and Bi's in Bi₂Se₃ by over half.", "The remaining notes are on the crystal's structure and ground state.", "A real form can lie above another if it is made at high pressure or temperature. DFT can also misrank two forms, as r²SCAN puts rutile above anatase, and hcp Co above bcc."], "caution": "The crystal's structure or ground state is in some doubt; see the notes after the results.", "structure": {"cell": {"a": 6.442}, "sites": [["Ru", "4a", 0, 0, 0], ["Te", "8c", 0.3734, 0.3734, 0.3734]], "relaxed_in": "r²SCAN", "starting_structure": "a measured one from the Crystallography Open Database"}, "values": {"sites": {"Ru": {"Vzz_1e21_V_per_m2": -6.27, "asymmetry": 0.0, "Vzz_axis": "along ⟨111⟩", "isotope": "101Ru", "quadrupole_coupling_size_MHz": 69.7, "highest_NQR_line_MHz": 20.9}, "Te": {"Vzz_1e21_V_per_m2": 34.9, "asymmetry": 0.0}}}, "ground_state": {"method": "r²SCAN", "program": "dft", "energy_above_hull_meV_per_atom": 11, "magnetic_order": "none"}, "notes_on_the_results": {"notes": ["Among the atoms of Ru, Vzz lies along 4 different directions.", "By Löwdin's projections, Ru's d orbitals hold 7.60 electrons, and dxy + dx²−y² − (dxz + dyz)/2 − dz² is −0.22, with z along the axis of Vzz. These counts move charge from anions to cations, so they compare only between sites with like neighbours, and to about 0.03 electron. A positive imbalance makes Vzz more positive, but uneven p orbitals, which aren't counted, often outweigh it.", "The remaining notes are on the crystal's structure and ground state.", "The crystal lies 11 meV per atom above another structure of this formula, a measured one (COD 1528256) in space group Pnnm.", "In r²SCAN, a gap as narrow as this crystal's is often half the real one, or less."]}, "run_times": {"this_property": ["r²SCAN single point with electric field gradients (12 atoms, 128 k-points): 6 s on 4 vCPUs (AMD EPYC).", "r²SCAN single point (12 atoms, 128 k-points): 11 s on 4 vCPUs (AMD EPYC).", "Together these used 68 vCPU-seconds."]}}